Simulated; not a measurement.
{"formula": "CaVP2O7", "space_group": "P-1", "property": "magnetic ordering temperature, exchange couplings and magnons", "method": {"name": "r²SCAN+U (U = 1 eV on V) fit to collinear orders' energies, with a classical Monte Carlo", "program": "The DFT code and UppASD 6.0.2", "known_error": "On oxides and fluorides with a U it was mostly too low, and came within a quarter of the measured ordering temperature for 7 of 9 in our first test but only 1 of 11 in a second, where it gave 0.1 to 2 times the measured one, and it was far too high for a ferromagnetic iodide."}, "notes": ["The couplings are from the energies of collinear orders, with the relaxed crystal held. 16 runs were made, in cells of up to 44 atoms. The k-meshes have 18 to 48 points.", "The magnons are from linear spin-wave theory without anisotropy.", "The Curie–Weiss temperature is much rougher than an ordering temperature, and can have the wrong sign where couplings compete.", "A coupling's neighbours are the number of such pairs that an atom of its first site has, on average.", "With the same couplings, quantum spins S would have mean-field and Curie–Weiss temperatures (S + 1)/S times as large as these classical ones.", "With a U the couplings and magnons may still be too strong. Classical spins order too low, which can hide that in the temperature.", "The remaining notes are on the crystal's structure and ground state.", "In our tests on oxides, the gap in r²SCAN with a U missed measured ones by 0.5 eV on average, and was about as often too wide as too narrow.", "r²SCAN+U can choose the wrong magnetic order, or give one to a crystal that really has none."], "values": {"neel_temperature_K": 4.4, "mean_field_temperature_K": 38, "curie_weiss_temperature_K": -32, "model_keeps_the_order": true, "magnon_bandwidth_meV": 3.8, "fastest_magnon_speed_km_per_s": 1.3, "slowest_magnon_speed_km_per_s": 0.78, "mean_spins_with_what_they_induce_μB": {"V": 3.0}, "chief_couplings": [{"pair": "V–V", "distance_Å": 3.33, "neighbours": 1, "spins": "opposed", "J_meV": -9.1}, {"pair": "V–V", "distance_Å": 4.92, "neighbours": 1, "spins": "parallel", "J_meV": 0.01}, {"pair": "V–V", "distance_Å": 5.23, "neighbours": 1, "spins": "parallel", "J_meV": 0.26}, {"pair": "V–V", "distance_Å": 5.27, "neighbours": 1, "spins": "opposed", "J_meV": 0.03}, {"pair": "V–V", "distance_Å": 6.07, "neighbours": 1, "spins": "parallel", "J_meV": 0.01}, {"pair": "V–V", "distance_Å": 6.49, "neighbours": 2, "spins": "parallel", "J_meV": 0.14}, {"pair": "V–V", "distance_Å": 6.59, "neighbours": 2, "spins": "parallel", "J_meV": 0.13}]}, "structure": {"cell": {"a": 6.493, "b": 6.59, "c": 6.606, "alpha": 66.01, "beta": 87.29, "gamma": 82.97}, "sites": [["Ca", "2i", 0.1284, 0.2363, 0.3105], ["V", "2i", 0.3508, 0.3988, 0.7225], ["P", "2i", 0.1428, 0.7353, 0.2415], ["P", "2i", 0.3725, 0.8631, 0.8215], ["O", "2i", 0.0248, 0.3839, 0.8052], ["O", "2i", 0.0648, 0.8817, 0.3596], ["O", "2i", 0.2317, 0.8999, 0.0155], ["O", "2i", 0.2636, 0.708, 0.757], ["O", "2i", 0.322, 0.5543, 0.3612], ["O", "2i", 0.3733, 0.1003, 0.6468], ["O", "2i", 0.414, 0.2423, 0.0762]], "relaxed_in": "r²SCAN+U (U = 1 eV on V)", "starting_structure": "a calculated one from the Materials Project"}, "ground_state": {"method": "r²SCAN+U", "program": "dft", "energy_above_hull_meV_per_atom": 0, "magnetic_order": "antiferromagnetic"}, "notes_on_the_results": {"notes": ["They are fitted to E = −Σ J e·e over pairs of unit vectors, so a positive J favours parallel spins. There are 7 couplings, out to 6.6 Å, which take in those of longer bonds. The fit misses the energies by 0.00 meV per spin, where those energies span 9.9 meV per spin.", "All of one atom's couplings add up to: V +9.90 meV. In such a sum each counts as positive where it favours this order. In the model, parallel spins lie 9.1 meV per spin above this order, with the structure held.", "In the model this order is stable against every small turn, so no spiral, canting or other order lies lower."]}, "run_times": {"this_property": ["r²SCAN+U single point, 16 runs (spin-polarised): from 9 s (44 atoms, 18 k-points) to 40 s (44 atoms, 24 k-points) on 16 vCPUs, summing to 4.6 min.", "UppASD, classical Heisenberg Monte Carlo temperature scan with the model's ground state and spin waves (4 spins and 18 couplings per cell, supercells of some thousands of spins): 18 s on 16 vCPUs (AMD EPYC).", "Together these used 78 vCPU-minutes."]}}